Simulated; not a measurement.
{"formula": "YCo2P2", "space_group": "P-3m1", "property": "orbital make-up of the electronic states", "method": {"name": "r²SCAN, with Löwdin's projections of the states", "program": "our DFT code", "known_error": "In our tests on 61 crystals, our DFT code and VASP agreed within 0.05 eV on a centre and 1 point on a share nine times in ten, but another choice of orbitals often changes a share by 10 to 60% of itself, and typically moves a centre by 0.1 eV, or by 0.3 for an early metal's d and 0.7 for a metal's p."}, "notes": ["Our DFT code projects the states on free atoms' orbitals, made orthogonal by Löwdin's method, and our own script averages over energy, so counts and shares are approximate.", "A shell's centre is the mean energy of the middle 80% of its filled states, over all its element's atoms, and its marks are the means around their 10% and 90% points. Its count includes its share of the bonds, so a formally empty shell has one too.", "Energies are from the Fermi level, and states are counted down to −12 eV, or −17 for Y 4d and P 3p. A shell may have gaps between its marks, so its centre is a mean and needn't be a level. Weight in a distant band can pull a mark far out, and the centre too.", "Densities of states are of both spins, and are converged to about 5%, except beside narrow peaks and in dips. Those at the Fermi level are averaged over about 0.1 eV, so beside a steep edge they take in its tail.", "The rest of the states lies in shells that aren't named, such as most elements' outer s, or in no orbital, as between the atoms. Most metals' empty p shells aren't projected on, so their neighbours' counts and shares take in part of that weight.", "The d shell of Y is wide enough to take in part of the neighbours' states, so its weight in the filled states and at the Fermi level can be too high.", "The remaining notes are on the crystal's structure and ground state.", "r²SCAN puts the magnetic metals Cr, Fe and Co too low in energy beside many of their compounds, so one that has been made can seem unstable, most of all where that element is among its competing phases."], "structure": {"cell": {"a": 3.716, "c": 6.356}, "sites": [["Y", "1a", 0, 0, 0], ["Co", "2d", "1/3", "2/3", 0.3679], ["P", "2d", "1/3", "2/3", 0.7098]], "relaxed_in": "r²SCAN", "starting_structure": "a calculated one from the Alexandria database"}, "values": {"filled_shells": {"Y 4d": {"electrons_per_atom": 2.3, "centre_eV": null, "lower_mark_eV": null, "upper_mark_eV": -0.6}, "Co 3d": {"electrons_per_atom": 8.0, "centre_eV": -2.08, "lower_mark_eV": -4.5, "upper_mark_eV": -0.6}, "P 3p": {"electrons_per_atom": 3.7, "centre_eV": -4.5, "lower_mark_eV": -6.0, "upper_mark_eV": -2.6}}, "states_at_the_fermi_level_per_eV_per_atom": 0.61, "mean_states_per_eV_per_atom_in_ranges_from_the_fermi_level": {"−1.5 to 0 eV": 0.99, "−0.3 to 0 eV": 0.69, "0 to 0.3 eV": 0.57, "0 to 1.5 eV": 0.6}, "shares_at_the_fermi_level_percent": {"Co 3d": 63, "P 3p": 17, "Y 4d": 12, "the rest": 8}, "states_at_the_fermi_level_per_eV_per_atom_of_its_element": {"Y 4d": 0.37, "Co 3d": 0.97, "P 3p": 0.27}}, "ground_state": {"method": "r²SCAN", "program": "our DFT code", "energy_above_hull_meV_per_atom": 85, "magnetic_order": "none"}, "notes_on_the_results": {"notes": ["Part of Y 4d lies far down, among the s bands, which pull its lower mark down to −9.2 eV, and can pull its centre too, which comes out at −3.09 eV, so neither is given as a value.", "Within 1.5 eV of the Fermi level the density of states, per eV and atom and averaged over about 0.1 eV, is highest (1.78) at −1.25 eV. It stays above half of that from −1.43 to −0.98 eV. Within 1.5 eV of the Fermi level it is lowest (0.32) at the upper end of that range.", "The remaining notes are on the crystal's structure and ground state.", "The crystal lies 85 meV per atom above another structure of this formula, one built by analogy with a form of SmCo₂P₂, in space group I4/mmm."]}, "run_times": {"this_property": ["Our DFT code, r²SCAN single point with density of states (5 atoms, 726 k-points, 4,400-point k-mesh for the density of states): 39 s on 4 vCPUs (Intel Xeon)."]}}